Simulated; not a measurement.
{"title": "On CoCl₂(10-14), one Co atom takes 1 TMEDA", "sort": "ligand addition", "process": "A model of a step in thermal atomic layer etching. Materials and reagents are varied systematically, so this pair needn't be a known or workable etch.", "surface": "CoCl₂(10-14). The reacting atom is one of the top Co atoms, chosen for its low coordination. It starts with 5 Cl as neighbours, of which no Cl is terminal.", "notation": "Each energy is that of its equation's right side less the left, so it's negative where energy is released. What isn't in square brackets is a gas. TMEDA is tetramethylethylenediamine.", "series": [{"series": "On chlorides, heavier halides and chlorinated surfaces, a metal atom takes 1 TMEDA", "what_changes": "the surface", "here": "CoCl₂(10-14)"}, {"series": "On the (10-14) face of a dichloride of the CdCl₂ type, a metal atom takes 1 TMEDA", "what_changes": "the compound", "here": "CoCl₂"}, {"series": "On CoCl₂(10-14), one Co atom takes 1 of a neutral base", "what_changes": "the ligand", "here": "TMEDA"}], "method": {"slab": "The slab was cut from the crystal, at r²SCAN+rVV10's lattice, as a stoichiometric and nonpolar one whose ending the learned potential PET-MAD chose. Both its sides were relaxed in r²SCAN+rVV10 before its lowest atoms were held. Its ions start in high spin, all parallel. The searches for lower electronic states keep that order, and no Hubbard U is used. For this record DFT relaxed all but the 18 held atoms of the slab's 72 (Co₂₄Cl₄₈), in a periodic cell of 12.70 by 12.70 Å at 67° (1.49 nm²) that is 27.5 Å high.", "dft": "Plane-wave PAW DFT in our DFT code, with a cutoff of 570 eV (around which the plane waves fade out), the Γ point alone, Gaussian smearing of 0.02 eV and a dipole correction. Each gas is one molecule in a box, at the same cutoff. Structures were converged on r²SCAN+rVV10's own forces, to 0.03 eV/Å unless a doubt says otherwise, by our optimiser, in which a learned potential only chooses the next point. Each energy is then a single point with a search for lower electronic states, magnetic ones included. The values in HSE06-D3(BJ), rev-vdW-DF2, RPBE and ωB97M-V are such single points on r²SCAN+rVV10's structures, and not those methods' own minima or saddles. RPBE has no dispersion term, so can put a state that dispersion binds, as it does a large adsorbed molecule, far too high.", "search": "Each changed surface was searched with the potential PET-MAD-S 1.6, learned from r²SCAN without spin, with D3(BJ) added, in 144 to 480 relaxations from random starts, short hot dynamics, ligands placed anew and hops of anions. That potential was shown Mg in place of Co, and Zn for the reacting atom. The lowest forms were then annealed and ranked again by a second learned potential, for further starts. Only forms in which every ligand is whole and bonded to the reacting atom, and no other metal atom has moved by over 1.6 Å, were counted. Those counts include a deeper search, from new starts and with more moves of anions, for the surface without its Co atom and 2 Cl. The vacancy was also searched without the limit on moves, which gained 0.1 eV at most. Molecules' shapes and spins were searched with the learned potential OrbMol-v2. DFT relaxed the lowest one or few of each, and its own lowest is given. A lower form may exist.", "crystal": "The bulk crystal is CoCl₂ in the space group R-3m, relaxed in r²SCAN+rVV10, with a 7×7×7 mesh of k-points. It starts as a ferromagnet, and its largest moment in μB ends at 2.7 in HSE06-D3(BJ), 2.5 in RPBE, 2.5 in rev-vdW-DF2, 2.6 in r²SCAN+rVV10 and 2.7 in ωB97M-V."}, "known_errors": ["This sort of step hasn't been checked against measurements on surfaces.", "A search with twice the effort and another seed led DFT to a form of one of the changed surfaces over 0.1 eV lower in 11 of 46 repeated cases (by up to 1.33 eV). Those repeats were made without any deeper search. On halides, slabs with 1.5 to 2.1 times the atoms changed 12 cases' energies by 0.076 eV on average (2.1% of their mean size), and by at most 0.22. VASP, on the same structures and where it found the same total moments, changed 26 cases' energies by 0.035 eV on average (1.3% of their mean size), and by at most 0.18. A finer k-mesh changed 24 cases' energies by 0.007 eV on average (0.2% of their mean size), and by at most 0.08.", "With two or more ligands on the atom, one search alone can miss a far lower form. ", "Molecules and crystals passed our check of the changes between like cases, against measured or tabulated enthalpies, which include the vibrations that these energies lack. r²SCAN+rVV10's mean errors, with their shares of the enthalpies' mean size, were 0.17 eV (5%) for 19 sublimations of halides, 0.10 eV (9%) for 13 gaseous dimers and adducts, 0.31 eV (33%) for 9 gas reactions that each exchange two to four F for Cl (half of it from InF₃ alone) and 0.33 eV (35%) for 4 reactions that form gaseous acetylacetonates. In the first two groups its values mostly lie above the enthalpies. On r²SCAN+rVV10's structures the four shares were 4, 8, 50 and 52% in HSE06-D3(BJ); 11, 10, 39 and 46% in rev-vdW-DF2; 43, 42, 41 and 53% in RPBE; 4, 5, 35 and 24% in ωB97M-V.", "Energies are electronic ones, extrapolated to no smearing, with no zero-point, thermal or entropy terms and no spin–orbit coupling. They hold for this slab and coverage, and the slab's size wasn't varied for this case.", "These are differences between minima. No barrier was calculated, nor any decomposition of the ligands, and each gas is the one written molecule, though some would condense or form larger ones."], "values": [{"quantity": "energy to take up the last ligand", "definition": "[the starting surface] + TMEDA → [the surface with 1 TMEDA on its Co atom]", "eV": {"r²SCAN+rVV10": -1.66, "HSE06-D3(BJ)": -1.54, "rev-vdW-DF2": -1.42, "RPBE": 0.1, "ωB97M-V": -1.84}, "agreement": "The 4 methods with dispersion agree on the sign, and span 0.42 eV, or 25% of r²SCAN+rVV10's value. RPBE, without dispersion, has the opposite sign to r²SCAN+rVV10."}, {"quantity": "energy for the atom to leave with its ligands", "definition": "[the surface with 1 TMEDA on its Co atom] → [the surface without its Co atom and 2 Cl] + CoCl₂(TMEDA)", "eV": {"r²SCAN+rVV10": 2.13, "HSE06-D3(BJ)": 2.27, "rev-vdW-DF2": 1.45, "RPBE": -0.64, "ωB97M-V": 2.6}, "agreement": "The 4 methods with dispersion agree on the sign, and span 1.15 eV, or 54% of r²SCAN+rVV10's value. RPBE, without dispersion, has the opposite sign to r²SCAN+rVV10."}, {"quantity": "energy for the atom to leave as its plain halide", "definition": "[the starting surface] → [the surface without its Co atom and 2 Cl] + CoCl₂", "eV": {"r²SCAN+rVV10": 2.85, "HSE06-D3(BJ)": 3.03, "rev-vdW-DF2": 2.12, "RPBE": 0.88, "ωB97M-V": 3.11}, "agreement": "The 4 methods with dispersion agree on the sign, and span 0.99 eV, or 35% of r²SCAN+rVV10's value. RPBE, without dispersion, has the same sign as r²SCAN+rVV10."}, {"quantity": "energy of the whole removal from this site", "definition": "[the starting surface] + TMEDA → [the surface without its Co atom and 2 Cl] + CoCl₂(TMEDA)", "eV": {"r²SCAN+rVV10": 0.47, "HSE06-D3(BJ)": 0.73, "rev-vdW-DF2": 0.03, "RPBE": -0.54, "ωB97M-V": 0.76}, "agreement": "The 4 methods with dispersion agree on the sign, and span 0.73 eV, or 155% of r²SCAN+rVV10's value. RPBE, without dispersion, has the opposite sign to r²SCAN+rVV10."}, {"quantity": "energy of the whole removal from the bulk crystal", "definition": "[one Co atom's share of the bulk crystal] + TMEDA → CoCl₂(TMEDA)", "eV": {"r²SCAN+rVV10": -0.08, "HSE06-D3(BJ)": 0.06, "rev-vdW-DF2": -0.2, "RPBE": -0.65, "ωB97M-V": 0.03}, "agreement": "The 4 methods with dispersion disagree on the sign, and span 0.26 eV. RPBE, without dispersion, has the same sign as r²SCAN+rVV10."}], "notes": ["HSE06-D3(BJ)'s values are less sure, since the program warned of the starting surface, the surface with 1 TMEDA on its Co atom and the surface without its Co atom and 2 Cl (dispersion reference change).", "D3's coefficients for Co switch near these structures, by a step of about 0.05 eV for each such atom, so HSE06-D3(BJ)'s values, and any that build on them, are less sure."], "states": {"about": "All of these are r²SCAN+rVV10's, unless a key names another method. An atom's number is its place in the cell, and a bonded neighbour is any atom within about 1.3 times the sum of the covalent radii. Atoms' moments are Hirshfeld's. A slab's gap and edges are those of the whole thin slab at its k-points, surface states and underside included, so they aren't the material's own. Where a molecule has no bound empty level, its LUMO is a state of its box. The dipole is the whole cell's, and is positive where its positive end is on top. Numbers differ from state to state. Positions are those of the reacting atom, its ligands and their bonded neighbours, or of the atoms around a vacancy, with the vacuum along +z.", "each": [{"state": "the starting surface", "formula": "Co₂₄Cl₄₈", "bonded_neighbours_Å": {"Co15": "Cl63 2.32, Cl62 2.32, Cl44 2.35, Cl60 2.49, Cl45 2.49"}, "bonds_that_tie_it_to_the_surface_Å": {"Co15": [2.32, 2.32, 2.35, 2.49, 2.49]}, "bader_charges_e": {"Co15": 1.21}, "moments_muB": {"cell": 72.0, "Co15": 2.64, "sizes on the other Co": "2.62 to 2.64"}, "gap_eV": {"r²SCAN+rVV10": 1.56, "HSE06-D3(BJ)": 3.9}, "band_edges_from_the_vacuum_eV": {"r²SCAN+rVV10": {"highest_filled": -6.66, "lowest_empty": -5.1}, "HSE06-D3(BJ)": {"highest_filled": -7.62, "lowest_empty": -3.72}}, "dipole_e_Å": 0.01, "positions_Å": "Co15 14.56 9.95 13.64; Cl44 14.70 9.74 11.30; Cl45 14.06 7.51 13.74; Cl60 17.00 9.46 13.74; Cl62 15.25 12.11 14.14; Cl63 12.31 10.15 14.15"}, {"state": "the surface with 1 TMEDA on its Co atom", "formula": "Co₂₄C₆H₁₆N₂Cl₄₈", "other_starts_relaxed_by_dft_lie_higher_by_eV": [0.01, 0.01, 0.35, 0.48], "bonded_neighbours_Å": {"Co15": "N73 2.25, Cl63 2.37, Cl62 2.40, Cl45 2.48, Cl60 2.51, Cl44 2.55"}, "bonds_that_tie_it_to_the_surface_Å": {"Co15": [2.37, 2.4, 2.48, 2.51, 2.55]}, "ligands'_bonds_to_metal_atoms_Å": ["TMEDA: N73–Co15 2.25, N78–Co17 2.23"], "rise_from_its_starting_place_Å": 0.4, "bader_charges_e": {"Co15": 1.23, "N73": -1.02, "N78": -1.03, "sum over the ligands": 0.2}, "moments_muB": {"cell": 72.0, "Co15": 2.64, "sizes on the other Co": "2.62 to 2.64"}, "gap_eV": {"r²SCAN+rVV10": 1.44, "HSE06-D3(BJ)": 3.86}, "band_edges_from_the_vacuum_eV": {"r²SCAN+rVV10": {"highest_filled": -5.1, "lowest_empty": -3.66}, "HSE06-D3(BJ)": {"highest_filled": -6.15, "lowest_empty": -2.29}}, "dipole_e_Å": 1.23, "positions_Å": "Co15 14.65 9.84 14.04; Co17 11.73 7.79 14.06; Cl44 14.71 9.73 11.49; Cl45 14.20 7.41 13.80; Cl60 17.12 9.49 13.72; Cl62 15.29 12.16 14.06; Cl63 12.29 10.07 14.08; N73 14.72 9.79 16.29; C74 14.07 10.98 16.87; C75 16.14 9.82 16.70; C76 14.16 8.54 16.88; C77 12.63 8.43 16.96; N78 11.99 7.31 16.22; C79 12.69 6.03 16.49; C80 10.63 7.18 16.78; H81 14.66 11.85 16.63; H82 13.07 11.12 16.46; H83 14.01 10.87 17.96; H84 16.65 8.92 16.36; H85 16.20 9.88 17.80; H86 16.62 10.69 16.27; H87 14.55 8.48 17.90; H88 14.59 7.71 16.33; H89 12.37 8.30 18.02; H90 12.15 9.34 16.62; H91 12.06 5.21 16.16; H92 13.63 5.97 15.95; H93 12.87 5.93 17.57; H94 10.09 6.40 16.26; H95 10.69 6.92 17.85; H96 10.09 8.12 16.67"}, {"state": "TMEDA", "formula": "C₆H₁₆N₂", "bader_charges_e": {"N6": -1.03}}, {"state": "the surface without its Co atom and 2 Cl", "formula": "Co₂₃Cl₄₆", "other_starts_relaxed_by_dft_lie_higher_by_eV": [0.93], "bonded_neighbours_Å": {"Cl43": "Co7 2.34, Co23 2.34", "Cl59": "Co10 2.22, Co23 2.44", "Cl60": "Co16 2.22, Co7 2.44", "Co23": "Cl43 2.34, Cl53 2.43, Cl59 2.44, Cl56 2.50, Cl50 2.50, Cl48 2.52", "Co7": "Cl43 2.34, Cl53 2.43, Cl60 2.44, Cl45 2.50, Cl32 2.51, Cl30 2.52", "Co10": "Cl59 2.22, Cl58 2.27, Cl57 2.29, Cl56 2.29", "Co16": "Cl60 2.22, Cl61 2.27, Cl47 2.29, Cl45 2.29"}, "moments_muB": {"cell": 69.0, "sizes on the other Co": "2.60 to 2.64"}, "gap_eV": {"r²SCAN+rVV10": 1.39, "HSE06-D3(BJ)": 3.7}, "dipole_e_Å": 0.09, "positions_Å": "Co7 14.15 7.48 11.44; Co10 18.08 11.65 13.58; Co16 11.62 7.37 13.58; Co23 16.99 9.37 11.44; Cl43 14.69 9.75 11.33; Cl59 17.01 9.72 13.85; Cl60 13.81 7.60 13.85"}, {"state": "CoCl₂(TMEDA)", "formula": "CoC₆H₁₆N₂Cl₂", "other_starts_relaxed_by_dft_lie_higher_by_eV": [0.76], "bonded_neighbours_Å": {"Co1": "N4 2.11, N9 2.11, Cl2 2.18, Cl3 2.18"}, "bader_charges_e": {"Co1": 1.15, "Cl2": -0.69, "Cl3": -0.69, "N4": -1.06, "N9": -1.06}, "moments_muB": {"molecule": 3.0, "Co1": 2.56, "Cl2": 0.13, "Cl3": 0.13}, "homo_lumo_gap_eV": {"r²SCAN+rVV10": 1.78, "HSE06-D3(BJ)": 4.34}, "positions_Å": "Co1 9.33 9.67 9.82; Cl2 8.20 9.31 11.65; Cl3 10.25 11.53 9.15; N4 8.26 8.85 8.19; C5 7.05 8.15 8.65; C6 7.88 9.87 7.20; C7 9.24 7.90 7.61; C8 9.99 7.16 8.70; N9 10.71 8.10 9.59; C10 11.95 8.57 8.95; C11 11.04 7.45 10.87; H12 6.55 7.66 7.80; H13 7.30 7.40 9.40; H14 6.38 8.86 9.12; H15 8.77 10.43 6.91; H16 7.18 10.56 7.66; H17 7.42 9.40 6.32; H18 9.93 8.48 7.00; H19 8.73 7.19 6.95; H20 10.69 6.44 8.25; H21 9.29 6.59 9.32; H22 12.43 9.30 9.61; H23 12.64 7.73 8.77; H24 11.73 9.08 8.02; H25 11.68 6.57 10.70; H26 11.56 8.16 11.50; H27 10.12 7.15 11.37"}, {"state": "CoCl₂", "formula": "CoCl₂", "bonded_neighbours_Å": {"Co1": "Cl2 2.06, Cl3 2.06"}, "bader_charges_e": {"Co1": 1.06, "Cl3": -0.53}, "moments_muB": {"molecule": 3.0, "Co1": 2.58, "Cl2": 0.21, "Cl3": 0.21}}]}, "run_times": ["r²SCAN+rVV10 relaxation in our DFT code, with the learned potential PET-MAD choosing the steps, 10 runs (69 to 96 atoms): 333 to 1,801 s each on 16 vCPUs (AMD EPYC, Intel Xeon).", "r²SCAN+rVV10 single point in our DFT code, with a search for lower electronic states, 10 runs (69 to 96 atoms): 234 to 851 s each on 16 vCPUs (AMD EPYC, Intel Xeon).", "search for low forms with the learned potential PET-MAD and D3(BJ), 5 runs (69 to 96 atoms): 965 to 1,533 s each on 16 vCPUs (AMD EPYC).", "search for low forms with the learned potential PET-MAD and D3(BJ) (72 atoms): 906 s on 32 vCPUs (Intel Xeon).", "rev-vdW-DF2 single point in our DFT code, with a search for lower electronic states, 4 runs (69 to 96 atoms): 100 to 547 s each on 16 vCPUs (AMD EPYC, Intel Xeon).", "RPBE single point in our DFT code, with a search for lower electronic states, 4 runs (69 to 96 atoms): 73 to 493 s each on 16 vCPUs (AMD EPYC, Intel Xeon).", "HSE06-D3(BJ) single point in our DFT code, with a search for lower electronic states, 2 runs (69 to 72 atoms): 38 to 58 s each on one H100.", "ωB97M-V single point in our DFT code, with a search for lower electronic states, 3 runs (69 to 72 atoms): 124 to 126 s each on one H200.", "anneals by molecular dynamics, and relaxations with a learned potential, and not DFT, 3 runs (69 to 96 atoms): 107 to 121 s each on one shared H100.", "HSE06-D3(BJ) single point in our DFT code, with a search for lower electronic states (96 atoms): 1,822 s on 16 vCPUs (Intel Xeon).", "a run of our DFT code that needed more memory (96 atoms): 2,580 s on 16 vCPUs (Intel Xeon).", "ωB97M-V single point in our DFT code, with a search for lower electronic states (96 atoms): 7,997 s on 32 vCPUs (Intel Xeon).", "search for a molecule's low forms with the learned potential OrbMol-v2, 3 runs (3 to 27 atoms): 11 to 127 s each on 8 vCPUs (AMD EPYC).", "r²SCAN+rVV10 relaxation of a molecule in our DFT code, with the learned potential OrbMol-v2 choosing the steps, 4 runs (3 to 27 atoms): 31 to 295 s each on 16 vCPUs (AMD EPYC).", "r²SCAN+rVV10 single point of a molecule in our DFT code, with a search for lower electronic states, 2 runs (3 to 24 atoms): 62 to 79 s each on 8 vCPUs (AMD EPYC).", "rev-vdW-DF2 single point of a molecule in our DFT code, with a search for lower electronic states, 2 runs (3 to 24 atoms): 32 to 40 s each on 8 vCPUs (AMD EPYC).", "RPBE single point of a molecule in our DFT code, with a search for lower electronic states, 2 runs (3 to 24 atoms): 18 to 25 s each on 8 vCPUs (AMD EPYC).", "HSE06-D3(BJ) single point of a molecule in our DFT code, with a search for lower electronic states, 3 runs (3 to 27 atoms): 14 to 22 s each on one H200.", "ωB97M-V single point of a molecule in our DFT code, with a search for lower electronic states, 3 runs (3 to 27 atoms): 26 to 48 s each on one H200.", "r²SCAN+rVV10 single point of a molecule in our DFT code, with a search for lower electronic states, 2 runs (27 atoms): 92 to 172 s each on 16 vCPUs (AMD EPYC).", "rev-vdW-DF2 single point of a molecule in our DFT code, with a search for lower electronic states (27 atoms): 38 s on 16 vCPUs (AMD EPYC).", "RPBE single point of a molecule in our DFT code, with a search for lower electronic states (27 atoms): 27 s on 16 vCPUs (AMD EPYC).", "HSE06-D3(BJ) single point in our DFT code, with a search for lower electronic states (69 atoms): 52 s on one H200.", "r²SCAN+rVV10 single point of the bulk crystal in our DFT code, with a search for lower electronic states (3 atoms): 8 s on 16 vCPUs (AMD EPYC).", "rev-vdW-DF2 single point of the bulk crystal in our DFT code, with a search for lower electronic states (3 atoms): 6 s on 16 vCPUs (AMD EPYC).", "RPBE single point of the bulk crystal in our DFT code, with a search for lower electronic states (3 atoms): 6 s on 16 vCPUs (AMD EPYC).", "HSE06-D3(BJ) single point of the bulk crystal in our DFT code, with a search for lower electronic states (3 atoms): 100 s on 16 vCPUs (AMD EPYC).", "ωB97M-V single point of the bulk crystal in our DFT code, with a search for lower electronic states (3 atoms): 30 s on one H200."]}